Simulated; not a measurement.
{"film": "amorphous In–Ga–Zn oxide (In:Ga:Zn = 5:1:3)", "defect": "a proton", "series": "Protons in whole cells of amorphous In–Ga–Zn oxides, from film to film", "method": "Plane-wave PAW DFT in our DFT code, at the one k-point (¼, ¼, ¼) and at the film's own fixed lattice. r²SCAN found the structures, with the middle of a smooth cutoff at 330 eV in the searches and then at 540 eV. HSE06, DD-PBE0 and HISS are single points at those structures, at 510 eV. DD-PBE0 has 1/ε∞ = 0.255 of exact exchange, by the film's calculated ε∞, and HISS is a double range-separated hybrid. An even number of electrons was relaxed without spin, and then tested for a lower magnetic state in r²SCAN, but not in the hybrids. \"HSE06, relaxed\" has each structure converged again in HSE06. The search alone was at the k-point (½, ½, ½). A site is named by the metals about its O in the perfect film. The proton was relaxed from three starts on every O, and from more on the lower ones, with no anneal of the film. The hydride was relaxed in holes throughout the cell, and again about the lowest. A minimum or a hop wasn't kept if its atoms that move over 0.5 Å are 20 or more, and form a chain across the cell, and so join their own images. A glass can relax for good when it's disturbed. So at low or limiting minima the defect was undone and the film relaxed, and any gain of over 0.05 eV was added back there, and at each minimum that is nearer to that film than to the first. That test can miss a gain, so a low site may still owe some of its depth to one. It can also find a gain that a form hadn't taken, which puts that form too high. At −1, H was also searched throughout the cell as a hydroxyl beside two electrons that metals trap, mostly by drawing two metals together as the O between them made way. That search was at (¼, ¼, ¼), and passed over any form whose undoing left the glass itself lower. Each such form has its own correction for images. It had no hops, so how fast it arises is unknown. Hops between those minima were then tried in rounds, the likeliest to carry the flow first, by nudged elastic bands or from guessed saddles, and each saddle was converged and relaxed down both sides. It gets the lesser of their gains, and lies no lower than either. A converged elastic band also joins its own ends, at its top, and a low one that failed to was run longer, with twice the images. A band can step over a narrow saddle or a gain, or pass through a minimum or a hop that spans the cell, and so may join its ends too low. The search paired only minima whose O lie within 3.5 Å in the perfect film, and tried at most two hops between two O. But the film can shift two O together, so a last stage also allowed pairs whose O lie further apart, and any hop that was guessed to be low. It tried those that were likely to lower the way across, in up to six rounds. The long-range barrier is the top of the lowest way that was found from a site to its own periodic image, over the cell's lowest site, without the zero-point energy. The diffusivity D is that of one defect in equilibrium on the whole periodic network, as the mean of three axes. The search aims at the lowest way in any direction, so D is often that of one channel, which repeats from cell to cell. Rates are from harmonic transition-state theory with quantum modes and no thermal expansion, times Skodje and Truhlar's tunnelling factor for a parabolic barrier. A prefactor is one saddle's rate divided by exp(−barrier/kT), so it includes the zero-point energy, which the barrier leaves out. Every method's rate has r²SCAN's prefactor, in which any other mode within 15 cm⁻¹ of zero counts as 15. The modes are the whole cell's, at the search's settings. A site's share of the time includes its vibrations' free energy, and a rate from the lowest site counts only for that site's share. Only the sites and saddles that matter most were converged at 540 eV, and have their own hybrids and modes. The rest keep the search's energies, moved as those moved on average, though a hybrid can reorder them by a few tenths of an eV. A linear fit of ours, of the hybrids' energies to interatomic distances, then picked any further minima of charge +1 that a hybrid might put under the lowest, and up to three of those were converged too. One was passed over if it lay in another relaxed film, or if its own or a neighbour's undoing showed a gain in r²SCAN, or by that fit one of over half its depth in a hybrid. No value is the fit's. It also picked saddles to converge, where their assumed heights made a hybrid's way across seem too low or too high. A step's free energy is never taken as lower than that of either end. Where unconverged minima more than halved D in that way, the weightiest were converged too. A missed hop would make D too low, and a missed deeper site too high. A real film also has rarer and deeper sites than one cell, and other defects that trap, so fewer defects should move more slowly there. A formation energy has the Fermi level at the same method's conduction edge, with the atoms at rest, counts O from ½O₂ and H from ½H₂, and has Kumagai and Oba's correction for a charge's images, as the mean over the cell's converged structures at that charge. The level is the Fermi level at which the lowest forms that were found at the two charges tie, wherever they lie in the cell. It's counted from that edge, so one in the gap is negative. D at the edge is for the Fermi level at the conduction edge, if the proton freely becomes the cell's lowest hydride or, where that was searched, its lowest hydroxyl beside two trapped electrons, which are assumed not to move. It counts H's own three modes in each. A hydride can in fact hop, which may raise it by several decades where the (+1/−1) level is in the gap, while a lower form at −1 would lower it. In, Ga and Zn count as bonded to O within 2.65, 2.35 and 2.5 Å, and to H within 2.45, 2.2 and 2.25. A bond to O is broken or made if it passes that by 0.15 Å on both sides.", "film's_making": "The film is modelled by 6 cubic, periodic and stoichiometric cells of 168 atoms, with no surface and no hydrogen of their own. A learned potential cooled each from a melt, at 10 K/ps from 1,900 to 700 K, at no pressure. 2 more of this film's cells were dropped for beginning to crystallise. r²SCAN relaxed the cells to zero pressure, though a cube keeps a shear stress of about 1 GPa, and aged them: it put a vacancy (neutral, and +2) or a proton at each O, or a hydride beside each metal atom, relaxed, undid that and relaxed again, and kept any form that was over 0.04 eV lower with no O–O or metal–metal bond. A wider search can still find lower ones. A sputtered or ALD film isn't made so, and its structure may differ.", "known_errors": "In six cells of different compositions, r²SCAN's search went on with more starts at every O and about 70% more hops, but within its limits on which minima it pairs. That moved the barrier by at most 0.04 eV (3%), and D at 300 °C by at most 0.4 of a decade. An anneal by a learned potential, of 32 ps at up to 900 K, then led to a deeper site in two, by 0.12 and 0.18 eV (9 and 15% of the barrier, and about a decade in D), or in all six, by up to 0.5, if changes that span the cell count. In 14 cells the lowest site and the two weightiest saddles were converged again in a cell eight times as large, in r²SCAN at the lower cutoff and with no new search. The heights of 27 saddles moved by 0.12 eV (root mean square; 9% of the mean barrier), and by up to 0.3, while 1 didn't converge. None of those cells was of lowered density. Some of a site's depth in a hybrid may be a gain of the film's that r²SCAN lacks. The remaining tests were of single hops in such films. At the full cutoff and with opposite finite differences, 12 hops' r²SCAN prefactors moved by 0.08 of a decade (root mean square; 20%), but the harmonic approximation itself wasn't tested. At the same structures, 31 r²SCAN barriers differed in VASP by 0.05 eV (root mean square; 6%). Against the RPA at the same structures, 36 barriers of defects with H were on average 12% lower in r²SCAN, and 7 to 8% in HSE06 and DD-PBE0, while HISS's scattered by 12%. For 24 of bare vacancies, the root mean square difference was 5% in HSE06 and DD-PBE0, 10% in r²SCAN and 14% in HISS.", "lab_check": "For H⁺ in crystalline In₂O₃, HSE06's diffusivity at 450 °C was 6 times the measured one, within our bar of 30 times, but its activation energy was 44% (0.21 eV) too high, which misses our bar of 25%. In amorphous InGaZnO₄, HSE06's diffusivity (a geometric mean of eight cells) was off from four measured ones by a factor of 12 (from the logarithms' root mean square), within the bar of 30, being about 12 times too low at 100 °C and 19 times too high at 400. Its activation energy was 54% (0.44 eV) over the slope through those four, which misses the bar of 25%, and the other methods' were 46 to 68% over. The search was widened after the first comparison, in which HSE06 had a factor of 14 and 61%. The four are from one study, by way of a later paper's figure, of films rich in H whose ratio we took to be 1:1:1, and don't lie on one line: deuterium's slope up to 200 °C is 0.89 eV, and H's from 300 °C is 1.29. In crystalline ZnO, where we set no bar as measured slopes disagree, HSE06's diffusivity at 300 °C was about 85 times two measured ones, which traps may lower. Models of films' anneals and transistors' drift that were built on like calculations have missed their tests against measurements.", "cell": {"name": "cell 2", "atoms": "In40 Ga8 Zn24 O96", "side_Å": 12.97, "film's_density_g/cm³": 6.31, "defects_per_cm³": "5e+20"}, "search": "432 relaxations and 378 tried hops (18 of them in the last stage) gave 371 minima and 308 saddles that were kept. Of those, 1 sites and 17 tops were converged at 540 eV and kept, which in r²SCAN at 300 °C have 100% of the defect's time and 78% of the resistance. The main ones are given.", "lowest_sites": [{"site": "O 129 (In4)", "hydrogen": [{"nearest_O_Å": 1.02, "next_O_Å": 1.5, "between_those_O_Å": 2.5, "nearest_O's_metals": "In at 2.17 Å (5 O), In at 2.19 Å (6 O), In at 2.41 Å (6 O)", "Bader_charge_e": 0.63}], "film's_change": {"furthest_move": "O by 1.57 Å", "move_over_0.5_Å": "5 O, 3 Zn and 2 In", "bonds_broken": "3 In–O and 5 Zn–O", "bonds_made": "3 In–O and 4 Zn–O"}, "share_of_the_defect's_time_in_r²SCAN": {"100 °C": "100%", "400 °C": "100%"}}], "lowest_way_across_in_r²SCAN": {"steps": 17, "sites": "O 144 (InGaZn2), O 79 (InGaZn), O 124 (In3), O 107 (InGaZn), O 162 (In3Zn), O 75 (In2Zn), O 114 (In3), O 141 (In3), O 125 (InGa2), O 160 (InGaZn), O 144 (InGaZn2)"}, "limiting_steps": [{"step": "the proton moves to another O", "top": "a saddle", "sites": ["In3", "In3Zn"], "H_moves_Å": 2.84, "film's_change": {"furthest_move": "O by 0.47 Å", "bonds_broken": "1 In–O"}, "hydrogen": [{"nearest_O_Å": 1.215, "next_O_Å": 1.24, "between_those_O_Å": 2.38, "nearest_O's_metals": "In at 2.14 Å (6 O), In at 2.28 Å (5 O), In at 2.39 Å (6 O)", "Bader_charge_e": 0.6}], "atoms_within_3.5_Å_of_the_moving_H_xyz": "H 0.00 0.00 0.00; O 0.25 1.07 0.52; O -0.18 -0.72 -0.99; In 1.16 0.88 -1.56; Zn -0.84 -2.42 -0.28; In -2.52 -0.06 -0.83; O -2.31 -0.84 1.06; In -1.51 0.84 2.13; O -1.78 0.87 -2.55; In 1.53 2.22 1.80; O -2.81 1.80 0.34; O -0.43 -3.00 1.56; O 2.04 0.37 2.74; O 0.47 2.81 -1.99", "imaginary_wavenumber_cm⁻¹": 1079, "over_the_lowest_site_eV": {"r²SCAN": 1.74, "HSE06": 1.7, "DD-PBE0": 1.71, "HISS": 1.76, "HSE06, relaxed": 1.69}, "prefactor_from_r²SCAN's_lowest_site_THz": {"100 °C": 1000.0, "200 °C": 410.0, "300 °C": 250.0, "400 °C": 180.0}, "share_of_the_network's_resistance_in_r²SCAN": {"100 °C": "26%", "400 °C": "19%"}}, {"step": "the proton moves to another O", "top": "a saddle", "sites": ["InGaZn", "InGaZn2"], "H_moves_Å": 1.84, "film's_change": {"furthest_move": "Zn by 0.54 Å", "move_over_0.5_Å": "1 Zn", "bonds_broken": "1 Zn–O"}, "hydrogen": [{"nearest_O_Å": 1.172, "next_O_Å": 1.27, "between_those_O_Å": 2.44, "nearest_O's_metals": "Ga at 1.82 Å (4 O), Zn at 2.09 Å (4 O), In at 2.23 Å (6 O)", "Bader_charge_e": 0.6}], "atoms_within_3.5_Å_of_the_moving_H_xyz": "H 0.00 0.00 0.00; O -0.98 0.57 0.31; O 1.12 -0.48 -0.37; Zn 0.54 2.00 0.35; Ga 0.04 -1.57 -1.45; Ga -1.47 0.24 2.03; O -1.11 -0.29 -2.29; In 1.88 -0.58 1.92; O -0.92 -2.58 -0.25; O -0.14 -0.76 2.82; In -2.61 0.81 -1.18; O 1.98 1.62 1.54; Zn 2.60 0.28 -1.65; O 0.94 2.63 -1.45; In -0.16 1.56 -2.88", "imaginary_wavenumber_cm⁻¹": 666, "over_the_lowest_site_eV": {"r²SCAN": 1.63, "HSE06": 1.56, "DD-PBE0": 1.56, "HISS": 1.52, "HSE06, relaxed": 1.56}, "prefactor_from_r²SCAN's_lowest_site_THz": {"100 °C": 120.0, "200 °C": 75.0, "300 °C": 56.0, "400 °C": 45.0}, "share_of_the_network's_resistance_in_r²SCAN": {"100 °C": "21%", "400 °C": "11%"}, "sets_the_barrier_in": ["r²SCAN", "HSE06", "DD-PBE0", "HSE06, relaxed"]}, {"step": "the proton moves to another O, with its O–H bond whole at the top", "top": "a saddle", "sites": ["In3Zn", "InGaZn"], "H_moves_Å": 3.19, "film's_change": {"furthest_move": "O by 0.70 Å", "move_over_0.5_Å": "2 O and 1 In", "bonds_made": "1 In–O"}, "hydrogen": [{"nearest_O_Å": 0.966, "next_O_Å": 2.51, "between_those_O_Å": 2.84, "nearest_O's_metals": "Ga at 1.91 Å (4 O), In at 2.18 Å (6 O)", "Bader_charge_e": 0.55}], "atoms_within_3.5_Å_of_the_moving_H_xyz": "H 0.00 0.00 0.00; O -0.74 -0.46 -0.43; Ga -1.80 -0.86 1.11; O -0.63 -0.31 2.41; O 0.09 2.32 0.97; Zn 1.97 0.68 -1.42; In -1.46 0.96 -1.92; O 0.56 1.80 -2.02; In 0.88 1.19 2.47; O 0.98 -2.75 0.55; O -3.17 0.26 0.78; O 2.86 1.64 0.03; O -0.69 -0.88 -3.13; O 2.70 -0.93 -1.89; Zn 2.59 -2.25 -0.40", "imaginary_wavenumber_cm⁻¹": 253, "over_the_lowest_site_eV": {"r²SCAN": 1.54, "HSE06": 1.51, "DD-PBE0": 1.51, "HISS": 1.47, "HSE06, relaxed": 1.51}, "prefactor_from_r²SCAN's_lowest_site_THz": {"100 °C": 11.0, "200 °C": 14.0, "300 °C": 17.0, "400 °C": 19.0}, "share_of_the_network's_resistance_in_r²SCAN": {"100 °C": "19%", "400 °C": "14%"}}, {"step": "the proton moves to another O", "top": "a saddle", "sites": ["InGaZn", "In3"], "H_moves_Å": 2.14, "film's_change": {"furthest_move": "O by 0.45 Å", "bonds_broken": "1 In–O", "bonds_made": "1 Zn–O"}, "hydrogen": [{"nearest_O_Å": 1.137, "next_O_Å": 1.36, "between_those_O_Å": 2.49, "nearest_O's_metals": "In at 2.13 Å (5 O), In at 2.14 Å (6 O), In at 2.43 Å (6 O)", "Bader_charge_e": 0.61}], "atoms_within_3.5_Å_of_the_moving_H_xyz": "H 0.00 0.00 0.00; O 0.91 0.66 0.12; O -1.11 -0.75 -0.17; Ga -0.21 -2.37 0.02; In -0.32 2.39 -0.13; O -1.02 1.45 -1.97; Zn -2.56 0.10 0.78; In 2.26 -0.44 1.36; O 0.91 -2.07 1.44; O 0.71 -2.08 -1.57; In -0.30 -0.53 -2.69; O -1.59 1.75 1.44; Zn 2.47 -1.28 -1.78; In 2.52 1.63 -1.42; O 1.73 0.24 -2.91", "imaginary_wavenumber_cm⁻¹": 486, "over_the_lowest_site_eV": {"r²SCAN": 1.51, "HSE06": 1.51, "DD-PBE0": 1.52, "HISS": 1.66, "HSE06, relaxed": 1.51}, "prefactor_from_r²SCAN's_lowest_site_THz": {"100 °C": 2000.0, "200 °C": 1100.0, "300 °C": 770.0, "400 °C": 610.0}, "share_of_the_network's_resistance_in_r²SCAN": {"100 °C": "0%", "400 °C": "0%"}, "sets_the_barrier_in": ["HISS"]}], "long-range_barrier_eV": {"r²SCAN": 1.63, "HSE06": 1.56, "DD-PBE0": 1.56, "HISS": 1.66, "HSE06, relaxed": 1.56}, "its_range_across_methods": {"eV": 0.1, "percent_of_their_mean": 6}, "that_barrier_plus_the_lowest_site's_formation_energy_eV": {"r²SCAN": -0.23, "HSE06": -0.1, "DD-PBE0": 0.22, "HISS": 0.39, "HSE06, relaxed": -0.06}, "level_(+1/−1)_between_the_lowest_forms,_with_H⁻_alone_at_−1,_from_the_conduction_edge_eV": {"r²SCAN": 1.17, "HSE06": 1.01, "DD-PBE0": 0.69, "HISS": 0.6, "HSE06, relaxed": 0.98}, "that_level_with_the_lower_of_H⁻_and_a_hydroxyl_beside_two_trapped_electrons_eV": {"r²SCAN": 1.09, "HSE06": 0.83, "DD-PBE0": 0.51, "HISS": 0.4, "HSE06, relaxed": 0.8}, "methods_agree_on_that_one's_sign": true, "diffusivity": {"100 °C": {"log10_of_D_in_cm²/s": {"r²SCAN": -22.1, "HSE06": -21.6, "DD-PBE0": -21.6, "HISS": -21.7, "HSE06, relaxed": -21.6}, "range_in_decades": 0.5, "log10_of_D_at_the_edge": "the same", "proton's_over_deuteron's_in_r²SCAN": 2.2}, "200 °C": {"log10_of_D_in_cm²/s": {"r²SCAN": -17.5, "HSE06": -17.2, "DD-PBE0": -17.2, "HISS": -17.4, "HSE06, relaxed": -17.2}, "range_in_decades": 0.4, "log10_of_D_at_the_edge": "the same", "proton's_over_deuteron's_in_r²SCAN": 1.8}, "300 °C": {"log10_of_D_in_cm²/s": {"r²SCAN": -14.6, "HSE06": -14.3, "DD-PBE0": -14.3, "HISS": -14.5, "HSE06, relaxed": -14.3}, "range_in_decades": 0.3, "log10_of_D_at_the_edge": "the same", "proton's_over_deuteron's_in_r²SCAN": 1.6}, "400 °C": {"log10_of_D_in_cm²/s": {"r²SCAN": -12.5, "HSE06": -12.2, "DD-PBE0": -12.3, "HISS": -12.5, "HSE06, relaxed": -12.2}, "range_in_decades": 0.2, "log10_of_D_at_the_edge": "the same", "proton's_over_deuteron's_in_r²SCAN": 1.5}}, "Arrhenius_fit_of_D": {"activation_energy_eV": {"r²SCAN": 1.6, "HSE06": 1.56, "DD-PBE0": 1.56, "HISS": 1.54, "HSE06, relaxed": 1.56}, "log10_of_D0_in_cm²/s": {"r²SCAN": -0.5, "HSE06": -0.6, "DD-PBE0": -0.6, "HISS": -0.9, "HSE06, relaxed": -0.6}}, "notes": ["The defect was undone at 77 minima of charge +1, and the film gained under 0.05 eV at each.", "At 1 of the converged sites and tops the run in relaxed HSE06 failed or moved away, so the HSE06 single point stands in, plus the others' mean change on relaxing."], "run_times": ["rough r²SCAN relaxations of a search, in our DFT code, 81 runs (168 atoms): 48 to 220 s each on 4 vCPUs (AMD EPYC, Intel Xeon).", "rough r²SCAN searches for saddles, from guesses or nudged elastic bands, with their descents, in our DFT code, 120 runs (169 atoms): 555 to 4,368 s each on 4 vCPUs (AMD EPYC, Intel Xeon).", "rough r²SCAN nudged elastic bands with twice the images, and their saddles and descents, in our DFT code, 3 runs (169 atoms): 844 to 1,115 s each on 8 vCPUs (AMD EPYC).", "rough r²SCAN searches for saddles, from guesses or nudged elastic bands, with their descents, in our DFT code, 18 runs (169 atoms): 48 to 482 s each on 8 vCPUs (AMD EPYC, Intel Xeon).", "rough r²SCAN relaxations of a search, in our DFT code, 2 runs (168 atoms): 96 to 361 s each on 8 vCPUs (Intel Xeon).", "r²SCAN relaxation and single point, in our DFT code, 2 runs (169 atoms): 14 to 18 s each on one H200.", "single points in HSE06, DD-PBE0, HISS, with the search for lower states, in our DFT code, 13 runs (169 atoms): 37 to 73 s each on one H200.", "HSE06 relaxation and single point, in our DFT code, 2 runs (169 atoms): 26 to 32 s each on one H200.", "the whole cell's rough r²SCAN force constants, by finite differences, in our DFT code, 12 runs (169 atoms): 126 to 196 s each on one H200.", "r²SCAN saddle search and single point, in our DFT code, 11 runs (169 atoms): 13 to 21 s each on one H200.", "HSE06 saddle search and single point, in our DFT code, 11 runs (169 atoms): 26 to 49 s each on one H200.", "the molecule H₂ in each method, in our DFT code (2 atoms): 44 s on one H200.", "r²SCAN saddle search and single point, in our DFT code, 5 runs (169 atoms): 254 to 635 s each on 8 vCPUs (AMD EPYC, Intel Xeon).", "single points in HSE06, DD-PBE0, HISS, with the search for lower states, in our DFT code, 5 runs (169 atoms): 42 to 59 s each on one H100.", "HSE06 saddle search and single point, in our DFT code, 5 runs (169 atoms): 31 to 41 s each on one H100.", "the whole cell's rough r²SCAN force constants, by finite differences, in our DFT code, 5 runs (169 atoms): 154 to 190 s each on one H100."]}